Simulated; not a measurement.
{"formula": "CsMgScS3", "space_group": "Cmcm", "property": "band gap", "method": {"name": "HSE06, without phonons or spin–orbit coupling, but for the values that name the coupling", "program": "dft", "known_error": "In our tests on 150 semiconductors to which it gave 1 to 4 eV, HSE06 missed the measured gap by 0.3 eV on average, and was up to about 1 eV too narrow in ionic ones."}, "notes": ["Coordinates of k are in the reciprocal axes of the conventional cell."], "values": {"band_gap_eV": 3.3, "gap_type": "indirect", "valence_top_at": "Γ", "conduction_bottom_at": "zone-boundary point k = (0.5, 0.5, 0)", "least_direct_gap_eV": 3.54, "least_direct_gap_at": "zone-boundary point k = (0, 1, 0)", "band_gap_with_spin_orbit_eV": 3.28}, "structure": {"cell": {"a": 3.925, "b": 15.316, "c": 10.292}, "sites": [["Cs", "4c", 0, 0.2621, 0.25], ["Mg", "4c", 0, 0.5401, 0.25], ["Sc", "4a", 0, 0, 0], ["S", "4c", 0, 0.95, 0.25], ["S", "8f", 0, 0.3893, 0.5446]], "relaxed_in": "r²SCAN+rVV10", "starting_structure": "a calculated one, made by putting other elements into a structure from the Materials Project or the Crystallography Open Database and relaxing it with the learned potential PET-OMat"}, "ground_state": {"method": "r²SCAN+rVV10", "program": "dft", "energy_above_hull_meV_per_atom": 38, "band_gap_eV": 2.5, "magnetic_order": "none"}, "notes_on_the_results": {"notes": ["The gap with spin–orbit coupling is HSE06's, less the 0.02 eV that the coupling takes from the gap in r²SCAN on this structure."]}, "run_times": {"this_property": ["HSE06 single point with band energies (12 atoms, 48 k-points, bands at 3 k-points): 30 s on 16 vCPUs (Intel Xeon).", "r²SCAN single point, 2 runs (12 atoms): 13 s (48 k-points) and 18 s (120 k-points) on 4 vCPUs (Intel Xeon).", "r²SCAN single point with band energies (12 atoms, 48 k-points, bands at 67 k-points): 11 s on 16 vCPUs (Intel Xeon).", "r²SCAN single point with band energies (12 atoms, 48 k-points, bands at 29 k-points): 22 s on 4 vCPUs (Intel Xeon).", "r²SCAN+SOC single point with band energies (12 atoms, 48 k-points, with a search for the band edges over many further k-points): 26 s on 16 vCPUs (Intel Xeon).", "Together these used 21 vCPU-minutes.", "Of these, the runs added for a study of the band edges with spin–orbit coupling (methods run: r²SCAN, r²SCAN+SOC) used 13 vCPU-minutes.", "A calculation may also rest on runs that weren't added for it."]}}